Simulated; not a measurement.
{"formula": "KGe(CO3)(PO4)", "space_group": "P2_1", "property": "refractive index and optical absorption", "method": {"name": "r²SCAN by independent particles, moved to HSE06's gap, without excitons, local fields, phonons or spin–orbit coupling", "program": "dft", "known_error": "In our tests on 54 crystals with direct gaps over 1.2 eV, it missed the refractive index measured below the gap by 3% on average, while Abbe numbers were about a quarter too high, and absorption near the edge was often only half the measured."}, "notes": ["Local fields, which are strong in a molecule or a molecular ion, would lower the index most along its bonds, and can halve the birefringence, though they hardly changed a carbonate's.", "The onsets share the error of HSE06's gap. In our tests on 19 crystals other than halides to which it gave over 6 eV, HSE06 missed the measured gap, mostly an edge of absorption, by 0.65 eV on average, and was usually too narrow.", "The remaining notes are on the crystal's structure and ground state.", "The gap in r²SCAN is typically 20 to 30% too narrow, by our tests."], "values": {"refractive_index_at_long_wavelengths": 1.59, "electronic_permittivity": 2.54, "refractive_index_at_589_nm": 1.6, "refractive_index_at_589_nm_by_polarisation": {"along b": 1.55, "at 12° from a": 1.6, "at 21° from c": 1.66}, "birefringence_at_long_wavelengths": 0.103, "birefringence_at_589_nm": 0.107, "abbe_number": 73, "onset_of_direct_absorption_at_1_per_μm_eV": 6.83, "onset_above_band_gap_eV": 0.55, "onset_of_direct_absorption_at_10_per_μm_eV": 8.03, "direct_absorption_at_589_nm_per_μm": 0, "efficiency_of_an_ideal_solar_cell_0.5_μm_thick_by_direct_absorption_percent": 0.0}, "structure": {"cell": {"a": 4.948, "b": 6.138, "c": 9.386, "beta": 98.93}, "sites": [["K", "2a", 0.0939, 0, 0.1513], ["Ge", "2a", 0.2727, 0.9316, 0.655], ["C", "2a", 0.462, 0.9286, 0.8998], ["P", "2a", 0.2979, 0.4295, 0.5618], ["O", "2a", 0.0904, 0.4284, 0.4239], ["O", "2a", 0.1956, 0.928, 0.8502], ["O", "2a", 0.2649, 0.2356, 0.6597], ["O", "2a", 0.2655, 0.625, 0.6586], ["O", "2a", 0.3986, 0.4271, 0.21], ["O", "2a", 0.4122, 0.9307, 0.481], ["O", "2a", 0.4366, 0.4294, 0.9725]], "relaxed_in": "r²SCAN", "starting_structure": "a calculated one from the Alexandria database"}, "ground_state": {"method": "r²SCAN", "program": "dft", "energy_above_hull_meV_per_atom": 12, "magnetic_order": "none"}, "notes_on_the_results": {"notes": ["Every transition is moved up by 1.25 eV, which makes the least direct gap 6.32 eV, as in HSE06. The band gap in HSE06 is 6.28 eV, and without phonons nothing is absorbed between the two.", "The transition across r²SCAN's least direct gap, at Γ, is forbidden or nearly so: its Kane energy 2|p|²/m is under 0.01 eV. The first transition at that point whose mean Kane energy is 1 eV or more lies 2.21 eV higher.", "Direct absorption that is under 1 per μm, but can still matter in a thick piece, begins at the least direct gap of 6.32 eV.", "Some polarisation reaches 1 per μm at 6.79 eV, and at 7.19 eV all of them do, a spread of 0.41 eV. The first polarisation lies along b and the last nearly perpendicular to the ab plane, 90° apart.", "Up to 13 eV, the mean ε₂, smoothed by 0.1 eV, has a peak of 3.7 at 9.1 eV."]}, "run_times": {"this_property": ["HSE06 single point with band energies (22 atoms, 24 k-points, bands at 5 k-points): 22 s on 16 vCPUs (AMD EPYC).", "r²SCAN single point with independent-particle optics (22 atoms, 75 k-points, 137 bands, k·p interpolation between the k-points): 2.0 min on 4 vCPUs (Intel Xeon).", "r²SCAN single point with independent-particle optics (22 atoms, 75 k-points, 1 k-point for the optics, 41 empty bands): 55 s on 4 vCPUs (Intel Xeon).", "Together these used 18 vCPU-minutes."]}}